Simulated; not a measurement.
{"formula": "GaP", "space_group": "F-43m", "property": "relaxed structure and ground state", "method": {"name": "r²SCAN+rVV10", "program": "dft", "in_general": "The crystal is relaxed with density functional theory in a plane-wave PAW code, using r²SCAN+rVV10, with spin. That is r²SCAN, a meta-GGA functional, with the nonlocal rVV10 term for dispersion forces. DFT starts from a learned potential's guess (PET-MAD or PET-OMat) where that lies near the starting structure, and from the starting structure too where the guess goes far. A few collinear magnetic orders are tried wherever a moment survives, and the relaxation keeps the starting symmetry unless such an order lowers it. All this is at 0 K, for perfectly ordered crystals, without zero-point energy, spin–orbit coupling or a Hubbard U."}, "values": {"volume_Å3_per_atom": 20.09, "density_g_per_cm3": 4.16, "formation_energy_eV_per_atom": -0.515, "cohesive_energy_eV_per_atom": 3.8, "band_gap_eV": 1.78, "least_direct_gap_eV": 2.41, "magnetic_order": "none"}, "structure": {"cell": {"a": 5.437}, "sites": [["Ga", "4a", 0, 0, 0], ["P", "4c", 0.25, 0.25, 0.25]], "relaxed_in": "r²SCAN+rVV10", "starting_structure": "a measured one from the Crystallography Open Database", "before_relaxation": {"space_group": "F-43m", "cell": {"a": 5.45}, "sites": [["Ga", "4a", 0, 0, 0], ["P", "4c", 0.25, 0.25, 0.25]]}}, "measured": ["Measured at an unlisted temperature: a = 5.450 Å (Wyckoff, Crystal Structures, volume 1, 1963; COD 9008846). The relaxed volume is 0.7% smaller."], "notes_on_the_results": {"notes": ["Relaxed GaP: space group F-43m, 2 atoms in the primitive cell, 20.09 Å³ per atom, 4.16 g/cm³", "Neighbours: Ga has 4 P at 2.35 Å [GaP₄ tetrahedron]. P has 4 Ga at 2.35 Å. The shortest Ga–Ga distance is 3.84 Å.", "Formation energy: −0.515 eV per atom, from α-Ga (space group Cmce) and black P (space group Cmce; measured enthalpies start from red P or else from white P, which lies higher).", "Magnetism: no moments survive from a start with parallel spins.", "Band gap (r²SCAN+rVV10): 1.78 eV, indirect, from Γ to a point near k = (0.85, 0, 0). The least direct gap is 2.41 eV, at Γ. Here k is in the reciprocal axes of the conventional cell."]}, "run_times": {"this_calculation": ["r²SCAN+rVV10 single point, 2 runs (2 atoms): 3 s (1,024 k-points) and 5 s (6×6×6 k-mesh, spin-polarised) on 4 vCPUs (Intel Xeon).", "r²SCAN+rVV10 relaxation (2 atoms, 6×6×6 k-mesh, 4 steps): 4 s on 4 vCPUs (Intel Xeon).", "r²SCAN+rVV10 single point with band energies, 3 runs (2 atoms, 6×6×6 k-mesh): from 1 s (bands at 6 k-points) to 7 s (bands at 68 k-points) on 4 vCPUs (Intel Xeon), summing to 13 s.", "Together these used 1.7 vCPU-minutes."]}}